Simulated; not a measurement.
{"formula": "AgMgF3", "space_group": "R-3c", "property": "electric field gradients and quadrupole couplings", "method": {"name": "r²SCAN", "program": "dft", "known_error": "In our tests on 74 crystals, 83 quadrupole couplings of various elements lay typically 10% from the measured ones, and within 25% four times in five, though small ones can be far off."}, "notes": ["The gradients are for atoms at rest. Vzz is the tensor's principal value of largest size. A coupling is the size of eQVzz/h, for the isotope's tabulated quadrupole moment Q (Stone, IAEA, INDC(NDS)-0833, 2021).", "The remaining notes are on the crystal's structure and ground state.", "r²SCAN puts Cu's and Ag's filled d levels too high, so such a compound's gap is typically 1 to 2 eV too narrow, and can close."], "caution": "The crystal's structure or ground state is in some doubt; see the notes after the results.", "values": {"sites": {"Ag": {"Vzz_1e21_V_per_m2": 3.58, "asymmetry": 0.0}, "Mg": {"Vzz_1e21_V_per_m2": 0.128, "asymmetry": 0.0, "Vzz_axis": "along c", "isotope": "25Mg", "quadrupole_coupling_size_MHz": 0.616, "highest_NQR_line_MHz": 0.185}, "F": {"Vzz_1e21_V_per_m2": 2.37, "asymmetry": 0.77}}}, "structure": {"cell": {"a": 5.527, "c": 13.507}, "sites": [["Ag", "6a", 0, 0, 0.25], ["Mg", "6b", 0, 0, 0], ["F", "18e", 0.4398, 0, 0.25]], "relaxed_in": "r²SCAN", "starting_structure": "a calculated one from the Materials Project"}, "ground_state": {"method": "r²SCAN", "program": "dft", "energy_above_hull_meV_per_atom": 0, "magnetic_order": "none"}, "notes_on_the_results": {"notes": ["The remaining notes are on the crystal's structure and ground state.", "Learned potentials relaxed some other structures of this formula and put them higher, and DFT didn't calculate them, so one may still be lower."]}, "run_times": {"this_property": ["r²SCAN single point with electric field gradients (10 atoms, 7×7×7 k-mesh): 7 s on 4 vCPUs (AMD EPYC)."]}}